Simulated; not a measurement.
{"formula": "InSiO3", "space_group": "P-31m", "property": "point defect", "of": {"defect": "interstitial H"}, "method": {"name": "DD-RSH-CAM supercell at one k-point, with the atoms held where r²SCAN left them after a search in PBEsol, and corrected for its size", "program": "VASP 6.6.1, with our DFT code for the band gap and the permittivities, and pydefect 0.10.1 for the correction", "known_error": "Hydrogen's levels were 0.13 eV from measured ones on average in eight semiconductors, though in wide gaps it came out deep where a shallow state is also seen."}, "notes": ["Charges from +1 to −1 were calculated, in a supercell of 80 atoms whose images lie 10.7 Å apart. There, at one mean-value k-point, away from Γ, VASP relaxed 14 defect structures with PBEsol, and then, with r²SCAN, the best at each charge that the defect held. A relaxation stops, often at its first step in the second functional, once it is predicted to gain under 4 meV more in the first or 8 meV in the second, and that gain is counted. One that runs out of steps may have up to 50 meV left. The size correction (after Kumagai and Oba) uses a static permittivity of 7.6 to 9.2 by axis.", "Only its likeliest places were calculated, so a lower one may have been missed. Only the nearest neighbours are listed, so longer bonds may be left out.", "In our tests on nine oxides of Zn, Cd or main-group metals, DD-RSH-CAM's gap was always wider than the measured one, by 0.7 eV on average. So this gap may be too wide, and levels may lie nearer one edge or both than is given.", "The remaining notes are on the crystal's structure and ground state.", "The gap in r²SCAN is typically 20 to 30% too narrow, by our tests."], "values": {"host_band_gap_eV": 5.77, "stable_charges": [1, -1], "transition_levels": [{"charges": "+1/-1", "above_valence_band_eV": 4.23, "below_conduction_band_eV": 1.55}]}, "structure": {"cell": {"a": 4.75, "c": 6.827}, "sites": [["In", "2e", 0, 0, 0.3007], ["Si", "2c", "1/3", "2/3", 0], ["O", "6k", 0.379, 0, 0.1437]], "relaxed_in": "r²SCAN", "starting_structure": "a calculated one from the Alexandria database"}, "ground_state": {"method": "r²SCAN", "program": "our DFT code", "energy_above_hull_meV_per_atom": 74, "magnetic_order": "none"}, "notes_on_the_results": {"notes": ["VASP then ran DD-RSH-CAM on three of the defect's structures and on the perfect cell, with the atoms held. Those are the states that were stable in r²SCAN or might become so, and the hybrid hasn't tested any other charge. The valence-band top is the perfect cell's highest level, moved by r²SCAN's step from its k-point to the true top, and the gap of 5.8 eV is DD-RSH-CAM's by our DFT code. DD-RSH-CAM's share of exact exchange falls from 100% at short range to 28% at long range, which is the inverse of the crystal's electronic permittivity, and is half way between at 0.4 Å.", "As the Fermi level rises through the gap, the defect's charge goes from +1 to −1. (+1/−1) lies 4.23 eV above the valence-band top and 1.55 eV below the conduction-band bottom. It takes more than one electron at once (negative U), and there the charge 0 lies 0.28 eV higher.", "Counting from the valence-band top, the study from r²SCAN's energies, in HSE06's gap of 4.4 eV, has (+1/−1) at 3.14 eV. That puts (+1/−1) 1.21 eV below HSE06's conduction-band bottom.", "At a charge of +1, it has 1 O at 0.96 Å. At a charge of −1, it has 1 In at 1.94 Å.", "The remaining notes are on the crystal's structure and ground state.", "The crystal's relaxation began in space group P-1 with 10 atoms in the primitive cell, and ended within 0.03 Å of the higher symmetry of space group P-31m."]}, "run_times": {"this_property": ["Our DFT code, r²SCAN DFPT permittivity and Born charges with their ground state (10 atoms, 75 k-points, further k-points of its own for the field's response): 48 s on 4 vCPUs (Intel Xeon Platinum 8375C).", "Our DFT code, RPA@r²SCAN dielectric matrix at one q-point with its ground state (10 atoms, 3 k-points, 1,197 empty bands, 150 eV screening cutoff): 9 s on 16 vCPUs (AMD EPYC).", "Our DFT code, DD-RSH-CAM single point (10 atoms, 45 k-points): 30 s on 16 vCPUs (AMD EPYC).", "Our DFT code, DD-RSH-CAM's screened stand-in single point with band energies (10 atoms, 45 k-points, bands at 5 k-points): 48 s on 16 vCPUs (AMD EPYC).", "Our DFT code, r²SCAN single point, 2 runs (10 atoms): 4 s (75 k-points) and 8 s (288 k-points) on 4 vCPUs.", "Our DFT code, HSE06 single point with band energies (10 atoms, 45 k-points, bands at 5 k-points): 41 s on 16 vCPUs (AMD EPYC).", "Our DFT code, r²SCAN single point with band energies (10 atoms, 144 k-points, bands at 4 k-points): 11 s on 4 vCPUs (Intel Xeon 6975P-C).", "Our DFT code, r²SCAN DFPT Γ-point phonons, permittivity and Born charges with their ground state (10 atoms, 75 k-points, further k-points of its own for the field's response): 18 s on 16 vCPUs (AMD EPYC).", "pydefect, finite-size charge corrections, 16 runs: 2 to 3 s each on 4 vCPUs (AMD EPYC), summing to 39 s.", "Its runs, timed or not, include those on the perfect crystal, and the semilocal search for the defect's structures."]}}